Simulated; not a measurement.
{"formula": "K3SmAs2S8", "space_group": "C2/c", "property": "the gap in a hybrid that is tuned to an exact condition in this crystal", "method": {"name": "an optimally tuned hybrid, starting from the crystal as relaxed in r²SCAN+rVV10", "program": "Our DFT code; Quantum ESPRESSO 7.5 and the patched development version 8.0dev_s227 for the tuning; Wannier90 4.0.3", "run_in": "an optimally tuned hybrid", "in_general": "It is a PBE-based variant of Wing et al.'s hybrid (arXiv:2012.03278). Exact exchange has a share 1/ε∞ at long range. At short range it is tuned until removing an electron from a valence Wannier function costs its level's depth. Elements beyond Ni bring spin–orbit coupling. On 16 simple solids' measured cells, ours missed measured gaps by 0.13 eV on average, 0.4 at worst, allowing for omitted zero-point motion. Quantum ESPRESSO gives the energies, Wannier90 the function, pydefect the images' term and our DFT code the bands. Our own scripts find the share and the function's level and spread, and take spin–orbit coupling and off-mesh edges from a simpler hybrid.", "caveats": ["With r²SCAN's permittivity in place of a hybrid's, this version's gaps lay 0.1 eV under the published method's on average in 16 solids, and 0.3 eV under at most.", "Our PAW files hold the 4f electrons of Sm in the core, as those of a trivalent ion, so its 4f moments and levels are left out unless a method treats that shell by name."]}, "notes": ["The crystal as relaxed in r²SCAN+rVV10 was calculated, with no atom moved, in a hybrid based on PBE whose share of exact exchange changes smoothly with the distance between electrons, from one value to another, and is half-way at 1.3 Å. That distance, set by a range parameter of 0.2 per bohr, is held fixed. Quantum ESPRESSO and Wannier90 tuned the share, and our DFT code gave the bands.", "The share at short range was tuned on a Wannier function of the topmost isolated valence bands (16 per formula unit), the one whose mean level was highest in a first trial. Its centre is at S, and its spread is 3.05 Å².", "The 4f electrons of Sm are held in the core, so this is the gap between the other bands, and any 4f level inside it is missed. The hybrid's stated error wasn't measured on such crystals.", "Our DFT code can't include spin–orbit coupling with that core."], "values": {"band_gap_by_the_optimally_tuned_hybrid_in_eV": 3.78, "excess_of_the_least_direct_gap_over_the_band_gap_by_the_optimally_tuned_hybrid_in_eV": 0.14, "tuned_share_of_exact_exchange_at_short_range_in_%": 35.5, "spread_of_the_Wannier_function_that_it's_tuned_on_in_Å²": 3.05}, "structure": {"cell": {"a": 10.365, "b": 18.595, "c": 8.753, "beta": 116.46}, "sites": [["K", "4a", 0, 0, 0], ["K", "4e", 0, 0.2362, 0.25], ["K", "4e", 0, 0.4957, 0.25], ["Sm", "4e", 0, 0.7435, 0.25], ["As", "8f", 0.219, 0.3785, 0.1047], ["S", "8f", 0.0118, 0.3576, 0.5161], ["S", "8f", 0.1833, 0.1755, 0.6488], ["S", "8f", 0.2005, 0.1714, 0.0618], ["S", "8f", 0.2456, 0.0085, 0.872]], "relaxed_in": "r²SCAN+rVV10", "starting_structure": "a measured one from the Crystallography Open Database"}, "notes_on_the_results": {"notes": ["At long range the share is 24.7%, the inverse of the electronic permittivity, which by perturbation theory in r²SCAN is 4.05, the mean of the principal values 3.52, 4.29 and 4.33.", "In exact theory, taking an electron out of the highest filled level costs just that level's depth. A solid's bands are too spread out to show whether a hybrid obeys this, so it is asked of the function. In a cell of 56 atoms, with 0.44 eV added for the hole's periodic images, taking the electron out cost 0.11 eV more than the depth at a share of 30%, and 0.01 eV less than the depth at a share of 36%. A straight line through those gives the tuned share, 35.5%. An error of a tenth in the images' term would move that by 2.3 points.", "Band gap in the tuned hybrid, without spin–orbit coupling: 3.78 eV, indirect, from the zone-boundary point k = (0, 1, 0) to Γ. The least direct gap is 3.92 eV, at the zone-boundary point k = (0, 1, 0). Here k is in the reciprocal axes of the conventional cell."]}, "run_times": {"this_calculation": ["Our DFT code, r²SCAN DFPT permittivity and Born charges with their ground state (28 atoms, 3×3×3 k-mesh, 4×4×4 k-mesh for the field's response in a reduced basis): 4.9 min on 16 vCPUs (AMD EPYC).", "pydefect, image-charge correction: 2 s on 4 vCPUs (Intel Xeon).", "Our DFT code, PBE-based global hybrid single point with band energies (28 atoms, 12 k-points, bands at 3 k-points): 1.8 min on 32 vCPUs (AMD EPYC).", "Our DFT code, range-separated hybrid single point (28 atoms, 12 k-points): 64 s on 32 vCPUs (AMD EPYC)."]}}